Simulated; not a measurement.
{"formula": "SnPO3F", "space_group": "P2_1/c", "property": "point defect", "of": {"defect": "S on F's site"}, "method": {"name": "r²SCAN+rVV10 supercell at one k-point, searched from several starting structures in PBEsol, relaxed in VASP, given its energies by single points in our DFT code, corrected for its size, and set against HSE06's band edges", "program": "VASP 6.6.1 for the supercells' structures, with our DFT code for their energies, our DFT code for the band edges and the permittivity, and pydefect 0.10.1 for the correction", "known_error": "Twenty-four acceptors' levels were 0.26 eV from measured ones on average, and mostly too deep, and localised holes were up to 0.8 eV too deep; formation energies were 0.5 eV off for Schottky and Frenkel pairs, nearly all in halides, and a like calculation of neutral oxygen vacancies was 0.8 eV off. All those tests but the oxygen vacancies' had VASP's energies for the supercells, and not our DFT code's. The cells weren't relaxed again in our DFT code, which would usually change the energies only slightly. A capture's relaxation and emission peak are more sensitive to that."}, "notes": ["Charges from +1 to −1 were calculated, in a supercell of 96 atoms whose images lie 10.3 Å apart. There, at one mean-value k-point, away from Γ, VASP relaxed ten defect structures with PBEsol, and then, with r²SCAN+rVV10, the best at each charge that the defect held. A relaxation stops, often at its first step in the second functional, once it is predicted to gain under 4 meV more in the first or 8 meV in the second, and that gain is counted. One that runs out of steps may have up to 50 meV left. The size correction (after Kumagai and Oba) uses a static permittivity of 7.8 to 8.9 by axis.", "The remaining notes are on the crystal's structure and ground state.", "The gap in r²SCAN+rVV10 is typically 20 to 30% too narrow, by our tests."], "caution": "Some of these results are doubtful; see the notes after them.", "values": {"host_band_gap_eV": 4.45, "stable_charges": [1, 0, -1], "transition_levels": [{"charges": "+1/0", "above_valence_band_eV": null, "below_conduction_band_eV": null}, {"charges": "0/-1", "above_valence_band_eV": 1.76, "below_conduction_band_eV": 2.69, "kind": "hole localised at the defect"}], "formation_energy_with_fermi_level_at_valence_band_top_eV": {"+1": null, "0": 1.35, "-1": 3.12}, "formation_energy_with_fermi_level_in_mid_gap_eV": 0.89, "growth_for_these_energies": {"favours_the_defect": "most", "chemical_potentials_from_elements_at_0_K_eV": {"S": -0.56, "F": -3.62}, "in_equilibrium_with": ["elemental P", "solid SnP₂O₆F₂ from OQMD", "solid SnS from the Materials Project", "solid SnP₂O₇ from the Materials Project"]}, "unpaired_electrons": {"+1": null, "0": 1, "-1": 0}, "capture_of_a_carrier": {"charge_before": 0, "captures": "electron", "zero_phonon_line_eV": 2.69, "relaxation_energy_eV": 1.14, "mean_phonon_energy_meV": 57, "huang_rhys_factor": null, "classical_barrier_to_nonradiative_capture_eV": 0.52, "emission_peak_if_radiative_eV": 1.55, "emission_width_at_300_K_eV": 0.67}}, "structure": {"cell": {"a": 4.623, "b": 12.443, "c": 6.099, "beta": 98.1}, "sites": [["Sn", "4e", 0.0289, 0.1249, 0.2655], ["P", "4e", 0.4029, 0.6483, 0.8419], ["O", "4e", 0.2132, 0.7302, 0.7071], ["O", "4e", 0.2401, 0.5752, 0.9829], ["O", "4e", 0.3138, 0.1948, 0.5387], ["F", "4e", 0.4998, 0.5718, 0.6614]], "relaxed_in": "r²SCAN+rVV10", "starting_structure": "a calculated one from the Materials Project"}, "ground_state": {"method": "r²SCAN+rVV10", "program": "our DFT code", "energy_above_hull_meV_per_atom": 0, "magnetic_order": "none"}, "notes_on_the_results": {"notes": ["Aligned by the mean electrostatic potential, HSE06's valence-band top lies 0.41 eV below r²SCAN+rVV10's, and its conduction-band bottom 0.37 eV above r²SCAN+rVV10's, whose gap is 3.67 eV with the supercell's settings. These values leave out spin–orbit coupling, which narrows the ground state's gap by 0.02 eV. Unless it is said below, a deep level stays put while those edges move, so its depth changes by that edge's shift.", "The formation energies and levels are from single points in our DFT code with r²SCAN+rVV10, at the same k-point, on the structures that VASP relaxed: the perfect cell's and the defect's at charges of +1, 0 and −1, and also as the trapped hole distorts it. The elements' energies are our DFT code's too, as the chemical potentials are. The structures, the spins, the orbitals that decide which states count and the relaxation that follows a capture are VASP's. So are r²SCAN's own gap and band edges above, and the energy by which the perfect crystal traps a carrier, which therefore compares only roughly with the energies here.", "The level (+1/0) isn't settled, since if the localised hole comes out too deep, it comes out too near the valence band. At the level (0/−1) the hole is localised on and around one Sn (one with 3 O neighbours). Its energy is taken from the orbital that it empties, in the distorted cell with that orbital filled, since r²SCAN would spread it out, and moves with the valence-band top from r²SCAN to HSE06.", "At a charge of −1, it has 1 P at 1.99 Å, where F had 1 P at 1.57 Å, and lies 0.5 Å off the site. At a charge of +1, it has 1 P at 2.15 Å, 1 Sn at 2.31 Å and 1 F at 2.58 Å, where F had 1 P at 1.57 Å and 1 F at 2.66 Å, and lies 1.5 Å off the site, and one Sn atom has moved 0.7 Å off its site. At a charge of 0 the defect has the localised hole. 38% of its orbital is on one Sn, with 37% on one S nearby. The Sn's 3 bonds to O, of 2.16 to 2.23 Å, shorten by between 0.07 and 0.10 Å. Of the atoms that hold it, one S and one Sn close from 3.35 to 2.85 Å.", "At a charge of 0 the defect can capture an electron from the conduction-band bottom, which frees 2.69 eV. The atoms then move, by 6.4 amu^½ Å in mass-weighted distance, and give 1.14 eV to phonons, so the emission peaks at 1.55 eV. Of that relaxation, 0.33 eV is the correction for the cell's size, mostly for the ions' polarisation beyond it. The motion and its forces are only those within the cell. By the forces that set off that motion, the phonons' mean energy is 57 meV, and so the Huang–Rhys factor is 20. That makes the band 0.60 eV wide at half its height in the cold, and 0.67 eV at 300 K. The two states' parabolas cross 0.52 eV up, which is the classical barrier to capture without light. Any error in HSE06's gap passes into these energies. Stiff modes rule the phonons' mean energy, and far softer ones the atoms' motion, so that Huang–Rhys factor can't be trusted. The electron is taken from its band's edge, though by this method it first traps itself in this crystal, by 0.50 eV, which would lower the zero-phonon line by as much. In our tests in GaN, this method's emission peaks were 0.15 to 0.9 eV too low.", "By this method a hole also traps itself in the perfect crystal, by 0.72 eV, so no more than the rest of its depth binds it to the defect.", "F₂ and O₂ are taken as no richer than at 1000 K and 1 bar, and all else is at 0 K. With the Fermi level less than 1.33 eV below the conduction-band bottom its energy is below zero, so it would form until it had pushed the Fermi level back. The supercell's shape and volume were held, and the strain around this S reaches its images, so the formation energies may be too high or too low.", "Only the nearest neighbours are listed, so longer bonds may be left out. HSE06 often makes so wide a gap too narrow, by a few tenths of an eV or, in the widest, by over 2 eV, so levels may lie further from one edge or both than is given, and one just inside the true gap may be missed. The edges' error also passes into the formation energies of charged states, and of those with a shallow or localised carrier.", "With two or more holes, this defect may have a lower structure than the search found, since the atoms around it can then bond or move in more ways than were tried. So the values that this is likeliest to change aren't given, and the others are for the structures that were found."]}, "run_times": {"this_property": ["Our DFT code, r²SCAN single point (24 atoms, 24 k-points): 14 s on 4 vCPUs (AMD EPYC).", "Our DFT code, r²SCAN single point (24 atoms, 112 k-points): 11 s on 16 vCPUs (AMD EPYC).", "Our DFT code, r²SCAN single point with band energies, 3 runs (24 atoms): from 7 s (24 k-points, bands at 24 k-points) to 13 s (56 k-points, bands at 4 k-points) on 16 vCPUs (AMD EPYC), summing to 33 s.", "Our DFT code, HSE06 single point with band energies (24 atoms, 18 k-points, bands at 1 k-point): 2.1 min on 16 vCPUs (AMD EPYC).", "Our DFT code, r²SCAN DFPT Γ-point phonons, permittivity and Born charges with their ground state (24 atoms, 24 k-points, further k-points of its own for the field's response): 65 s on 16 vCPUs (AMD EPYC).", "pydefect, finite-size charge corrections, 17 runs: 2 to 5 s each on 4 vCPUs (AMD EPYC), summing to 60 s.", "Our DFT code, r²SCAN+rVV10 single point, 5 runs (96 atoms, 1 k-point): from 25 s (charged cell) to 58 s (spin-polarised) on 4 vCPUs (Intel Xeon), summing to 2.9 min.", "Our DFT code, r²SCAN+rVV10 single point with band energies, 2 runs (24 atoms, 56 k-points): 18 s (bands at 4 k-points) and 24 s (bands at 14 k-points) on 4 vCPUs (Intel Xeon).", "Its runs, timed or not, include those on the perfect crystal, and any on an element, but not those behind its hull of competing phases."]}}